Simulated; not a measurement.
{"film": "borosilicate glass with four B to 15 Si", "gas": "NH₃", "bond": "B–O", "reaction": "B–O + NH₃ → B–NH₂ + H–O", "method": "Plane-wave PAW DFT in VASP 6.6.1, at Γ, in fixed periodic cells with one molecule and no spin. The learned potential PET-MAD, with D3(BJ), proposed paths from each bond's roomiest sides, chose the bonds that DFT repeats, and chose the optimiser's steps. r²SCAN+rVV10 converged every minimum and saddle on its own forces at 400 eV, and relaxed down both sides of each saddle. Vibrations, and the energies that an outcome or a doubt quotes, are also at those settings. The other energies are single points at those structures, at 600 eV and with harder PAW datasets for most non-metals, in r²SCAN+rVV10, r²SCAN, rev-vdW-DF2 and PBE0-D3(BJ), of which the last three may prefer other structures. The top and the products were also tried as a triplet and with opposed spins, in r²SCAN+rVV10.", "cells": "The film is modelled by 5 periodic cells, with no surface, which were chosen from 12 for a low energy and a wide gap. Each was built from chosen groups, with no dangling bond, by Wooten, Winer and Weaire's bond switching on our own rough springs, at a chosen 2.12 g/cm³, so its chemistry is assumed, and a deposited film has more defects. The learned potential PET-MAD-S 1.6 then relaxed each, with or without a brief anneal, and kept whichever of 40 or more local disturbances lowered it, and r²SCAN+rVV10 relaxed it to zero stress. This record uses 3 of them, with their atoms relaxed again in VASP.", "atoms_in_a_cell": {"Si": 30, "B": 8, "O": 72}, "check_against_measurements": "These reactions missed our check against the literature, which is thin, and covers only H₂O and H₂ at Si–O, Ge–O, Si–Si and Si–N. With zero-point energies, r²SCAN+rVV10's lowest energies of reaction were 0.5 to 1.6 eV under four measured enthalpies, in silica, a sodium silicate and amorphous silicon, with one sign right. That mean error of 1.1 eV, or 530% of their size, misses both our first mark of 35% and the looser 0.3 eV that replaced it. Looking afterwards, we found each measured value between our lowest and typical ones, so these quickly made cells' most strained bonds are probably weaker than those that such measurements see. Only two of three measured orders were right, as H₂ came out harder to free from silicon than from its nitride. Two barriers met their mark of 25% on average, which says little: H₂'s release from silicon was 36% too high, and SiO₂'s typical barrier for H₂O matched a value that a model only extrapolates from the growth of cracks.", "known_errors": "In 14 such reactions of small molecules, all four functionals put the top too low against CCSD(T), by 0.16 to 0.23 eV on average (12 to 18%). So their agreement doesn't bound the error, and a rate may be 10³ to 10⁴ times too high at 25 °C, though tunnelling would raise the true one. Their energies of reaction were 0.03 to 0.05 eV off (4 to 8%). At 26 bonds in films, none of them a sulphide or selenide, our second DFT code agreed in r²SCAN+rVV10 to about 0.01 eV (1 to 2%). So did a 2×2×2 mesh, but for In₂O₃ and silicon's Si–Si, where it was 0.05 to 0.08 eV higher (3 to 13%). The search can miss the molecule's lowest pose near a bond, which leaves a barrier too low. The rest is by the learned potential. In a cell twice as wide, tops moved by 0.05 eV on average (3%) and products by 0.08 eV (13%), mostly down. The choice of random bonds leaves a typical value unsure by about 0.2 eV (11% of a top, and 27% of an energy of reaction), and a lowest value depends on these cells' few most strained bonds. In eight cases of silicon's compounds with no metal, a search with twice the effort moved no lowest or median top or energy of reaction by over 0.07 eV (7% of their mean size).", "definitions": "The molecule H–Y splits across one of the film's bonds M–X, to give M–Y and X–H. Here M is B, X is O, and Y is the molecule's N. Energies over the free gas include the strain of making room in a cell of fixed volume, which a surface would spare, and which can outweigh the bonds' own energies in a dense film or for a large molecule. The molecule reacts alone, inside the film. A second molecule, a surface, a charge or a radical can lower the barrier greatly. Other reactions, as where H goes to an atom that isn't bonded to M, weren't searched, and may be easier or end lower. These products too may lie lower once they have moved further apart. The top is the path's highest saddle, and the barrier counts from the lowest minimum found before it, which is usually the intact molecule near the bond or bound to M. Its way through the film to that minimum isn't included, and may be the slower step. The potential also proposed other forms of the molecule and of the products near the path's two ends, and the ways between those and the path weren't followed. The energy of reaction is that of the products' lowest form found. Where the film relaxed lower once the gas was taken away, energies count from that. Rates are for one bond, by harmonic transition-state theory, with no tunnelling or back reaction. Only the molecule, M, X and X's own H vibrate, none more softly than 60 cm⁻¹. A prefactor goes with the barrier as given, and so holds the zero-point term. The rate at 1 bar is the rate once there times the chance that a molecule is there, in equilibrium with an ideal gas, and free energies have each gas at 1 bar. The film needn't last at these temperatures.", "search": "The cells have 72 such bonds. The potential searched 24 at random, and 24 more whose tops or products were their cell's lowest in a quicker look at the rest. At the random ones it found a saddle at 24. Those counts aren't DFT's.", "summary_eV": {"the lowest top over the free gas": {"r²SCAN+rVV10": 0.29, "r²SCAN": 0.52, "rev-vdW-DF2": 0.34, "PBE0-D3(BJ)": 0.32}, "the barrier at the bond with the lowest top": {"r²SCAN+rVV10": 1.35, "r²SCAN": 1.35, "rev-vdW-DF2": 1.32, "PBE0-D3(BJ)": 1.4}, "the lowest energy of reaction": {"r²SCAN+rVV10": -0.67, "r²SCAN": -0.47, "rev-vdW-DF2": -0.65, "PBE0-D3(BJ)": -0.66}, "a typical top over the free gas": {"r²SCAN+rVV10": 0.77, "r²SCAN": 1.0, "rev-vdW-DF2": 0.76, "PBE0-D3(BJ)": 0.79, "note": "It's over 3 bonds."}, "a typical barrier": {"r²SCAN+rVV10": 1.69, "r²SCAN": 1.69, "rev-vdW-DF2": 1.66, "PBE0-D3(BJ)": 1.72, "note": "It's over 3 bonds."}, "a typical energy of reaction": {"r²SCAN+rVV10": 0.19, "r²SCAN": 0.42, "rev-vdW-DF2": 0.23, "PBE0-D3(BJ)": 0.24, "note": "It's over 3 bonds."}}, "methods_agree_on": {"the sign of the lowest energy of reaction": true, "the sign of a typical energy of reaction": true, "the order of the bonds' tops": true, "the order of their energies of reaction": true}, "bonds": [{"cell": 1, "atoms_M_and_X": [34, 56], "chosen_for": "being typical", "outcome": "The path has one saddle.", "over_the_free_gas_and_the_bare_film_eV": {"before the top": {"r²SCAN+rVV10": -0.9, "r²SCAN": -0.68, "rev-vdW-DF2": -0.84, "PBE0-D3(BJ)": -0.92}, "top": {"r²SCAN+rVV10": 0.79, "r²SCAN": 1.01, "rev-vdW-DF2": 0.82, "PBE0-D3(BJ)": 0.8}, "products": {"r²SCAN+rVV10": 0.11, "r²SCAN": 0.34, "rev-vdW-DF2": 0.14, "PBE0-D3(BJ)": 0.16}}, "barrier_eV": {"r²SCAN+rVV10": 1.69, "r²SCAN": 1.69, "rev-vdW-DF2": 1.66, "PBE0-D3(BJ)": 1.72}, "r²SCAN+rVV10": {"zero-point_energies_to_add_eV": {"before the top": 0.15, "top": -0.01, "products": 0.06}, "top's_imaginary_wavenumber_with_the_rest_of_the_film_held_per_cm": 910, "bare_film": {"M's_neighbours_Å": "O 1.36, O 1.36, O 1.38", "X's_neighbours_Å": "B 1.36, Si 1.63", "angles_at_X_from_M_degrees": [125], "distances_Å": {"M–X": 1.36}, "Bader_charges": {"M": 2.42, "X": -1.61}, "gap_at_Γ_eV": {"r²SCAN+rVV10": 6.2, "PBE0-D3(BJ)": 8.24}}, "before the top": {"distances_Å": {"M–X": 1.43, "M–Y": 1.68, "Y–H": 1.02, "X–H": 2.71}, "Bader_charges": {"M": 2.42, "X": -1.62, "Y": -1.36, "H": 0.46}, "Y's_neighbours_Å": "H 1.02, H 1.02, H 1.02, B 1.68", "gap_at_Γ_eV": {"r²SCAN+rVV10": 5.69, "PBE0-D3(BJ)": 7.72}}, "top": {"distances_Å": {"M–X": 1.74, "M–Y": 1.54, "Y–H": 1.43, "X–H": 1.13}, "Bader_charges": {"M": 2.39, "X": -1.5, "Y": -1.53, "H": 0.61}, "gap_at_Γ_eV": {"r²SCAN+rVV10": 5.56, "PBE0-D3(BJ)": 7.45}}, "products": {"distances_Å": {"M–X": 2.51, "M–Y": 1.4, "Y–H": 3.58, "X–H": 0.96}, "Bader_charges": {"M": 2.37, "X": -1.45, "Y": -1.62, "H": 0.65}, "Y's_neighbours_Å": "H 1.01, H 1.01, B 1.40", "gap_at_Γ_eV": {"r²SCAN+rVV10": 4.93, "PBE0-D3(BJ)": 6.8}}, "atoms_about_M_at_the_top_Å": "B(M) 0.00 0.00 0.00; O 0.02 -1.34 -0.41; O -1.08 0.47 0.77; N(Y) 1.34 0.68 0.32; O(X) -0.01 0.84 -1.52; H(H) 0.97 1.05 -1.01; H 1.29 1.43 1.00; H 2.16 0.11 0.53; B -2.31 -0.07 0.87; Si 1.20 -2.38 -0.11; O -2.58 -1.37 0.56; Si -0.86 2.21 -1.80; O 1.72 -2.09 1.39; O -2.39 2.05 -1.32; O -0.10 3.38 -1.00; O -0.79 2.58 -3.37", "rates": {"25 °C": {"log10_prefactor_per_s": 15.5, "log10_rate_once_there_per_s": -13.0, "log10_rate_at_1_bar_per_s": -13.0, "its_range_over_the_methods": [-13.7, -12.6], "free_energy_of_reaction_eV": 0.61}, "400 °C": {"log10_prefactor_per_s": 14.1, "log10_rate_once_there_per_s": 1.5, "log10_rate_at_1_bar_per_s": -1.0, "its_range_over_the_methods": [-2.6, -1.0], "free_energy_of_reaction_eV": 1.15}, "900 °C": {"log10_prefactor_per_s": 13.8, "log10_rate_once_there_per_s": 6.5, "log10_rate_at_1_bar_per_s": 1.7, "its_range_over_the_methods": [0.8, 1.7], "free_energy_of_reaction_eV": 1.8}}}}, {"cell": 1, "atoms_M_and_X": [37, 50], "chosen_for": "a low top", "outcome": "The path has one saddle.", "over_the_free_gas_and_the_bare_film_eV": {"before the top": {"r²SCAN+rVV10": -1.06, "r²SCAN": -0.83, "rev-vdW-DF2": -0.98, "PBE0-D3(BJ)": -1.07}, "top": {"r²SCAN+rVV10": 0.29, "r²SCAN": 0.52, "rev-vdW-DF2": 0.34, "PBE0-D3(BJ)": 0.32}, "products": {"r²SCAN+rVV10": -0.34, "r²SCAN": -0.09, "rev-vdW-DF2": -0.17, "PBE0-D3(BJ)": -0.3}}, "barrier_eV": {"r²SCAN+rVV10": 1.35, "r²SCAN": 1.35, "rev-vdW-DF2": 1.32, "PBE0-D3(BJ)": 1.4}, "r²SCAN+rVV10": {"zero-point_energies_to_add_eV": {"before the top": 0.15, "top": 0.03, "products": 0.1}, "top's_imaginary_wavenumber_with_the_rest_of_the_film_held_per_cm": 594, "bare_film": {"M's_neighbours_Å": "O 1.36, O 1.37, O 1.37", "X's_neighbours_Å": "B 1.36, Si 1.62", "angles_at_X_from_M_degrees": [141], "distances_Å": {"M–X": 1.36}, "Bader_charges": {"M": 2.43, "X": -1.63}, "gap_at_Γ_eV": {"r²SCAN+rVV10": 6.2, "PBE0-D3(BJ)": 8.24}}, "before the top": {"distances_Å": {"M–X": 1.43, "M–Y": 1.64, "Y–H": 1.02, "X–H": 2.63}, "Bader_charges": {"M": 2.44, "X": -1.64, "Y": -1.34, "H": 0.48}, "Y's_neighbours_Å": "H 1.02, H 1.02, H 1.03, B 1.64", "gap_at_Γ_eV": {"r²SCAN+rVV10": 5.7, "PBE0-D3(BJ)": 7.73}}, "top": {"distances_Å": {"M–X": 2.13, "M–Y": 1.53, "Y–H": 1.15, "X–H": 1.37}, "Bader_charges": {"M": 2.4, "X": -1.52, "Y": -1.53, "H": 0.58}, "gap_at_Γ_eV": {"r²SCAN+rVV10": 5.34, "PBE0-D3(BJ)": 7.33}}, "products": {"distances_Å": {"M–X": 2.92, "M–Y": 1.41, "Y–H": 1.93, "X–H": 0.97}, "Bader_charges": {"M": 2.38, "X": -1.5, "Y": -1.65, "H": 0.67}, "Y's_neighbours_Å": "H 1.01, H 1.01, B 1.41", "gap_at_Γ_eV": {"r²SCAN+rVV10": 5.57, "PBE0-D3(BJ)": 7.43}}, "atoms_about_M_at_the_top_Å": "B(M) 0.00 0.00 0.00; O -1.02 0.63 -0.65; O 1.32 0.14 -0.33; N(Y) -0.33 -1.26 0.80; H(H) -0.37 -0.59 1.73; O(X) -0.30 0.76 1.97; H -1.24 -1.66 0.60; H 0.41 -1.97 0.83; Si 1.96 1.01 -1.55; Si -1.78 2.05 -0.89; Si -0.57 1.72 3.19; O -2.02 2.48 3.10; O 0.58 2.89 3.36; O -0.56 0.92 4.61", "rates": {"25 °C": {"log10_prefactor_per_s": 14.7, "log10_rate_once_there_per_s": -8.0, "log10_rate_at_1_bar_per_s": -8.0, "its_range_over_the_methods": [-8.9, -7.7], "free_energy_of_reaction_eV": 0.21}, "400 °C": {"log10_prefactor_per_s": 13.7, "log10_rate_once_there_per_s": 3.6, "log10_rate_at_1_bar_per_s": 2.4, "its_range_over_the_methods": [0.7, 2.4], "free_energy_of_reaction_eV": 0.81}, "900 °C": {"log10_prefactor_per_s": 13.4, "log10_rate_once_there_per_s": 7.6, "log10_rate_at_1_bar_per_s": 3.6, "its_range_over_the_methods": [2.6, 3.6], "free_energy_of_reaction_eV": 1.56}}}}, {"cell": 1, "atoms_M_and_X": [37, 55], "chosen_for": "a low top", "outcome": "The path has one saddle.", "over_the_free_gas_and_the_bare_film_eV": {"before the top": {"r²SCAN+rVV10": -1.06, "r²SCAN": -0.83, "rev-vdW-DF2": -0.97, "PBE0-D3(BJ)": -1.07}, "top": {"r²SCAN+rVV10": 0.29, "r²SCAN": 0.51, "rev-vdW-DF2": 0.33, "PBE0-D3(BJ)": 0.32}, "products": {"r²SCAN+rVV10": -0.46, "r²SCAN": -0.23, "rev-vdW-DF2": -0.34, "PBE0-D3(BJ)": -0.44}}, "barrier_eV": {"r²SCAN+rVV10": 1.34, "r²SCAN": 1.34, "rev-vdW-DF2": 1.3, "PBE0-D3(BJ)": 1.39}, "r²SCAN+rVV10": {"zero-point_energies_to_add_eV": {"before the top": 0.16, "top": 0.03, "products": 0.1}, "top's_imaginary_wavenumber_with_the_rest_of_the_film_held_per_cm": 709, "bare_film": {"M's_neighbours_Å": "O 1.36, O 1.37, O 1.37", "X's_neighbours_Å": "B 1.37, Si 1.63", "angles_at_X_from_M_degrees": [124], "distances_Å": {"M–X": 1.37}, "Bader_charges": {"M": 2.43, "X": -1.62}, "gap_at_Γ_eV": {"r²SCAN+rVV10": 6.2, "PBE0-D3(BJ)": 8.24}}, "before the top": {"distances_Å": {"M–X": 1.45, "M–Y": 1.64, "Y–H": 1.03, "X–H": 2.55}, "Bader_charges": {"M": 2.44, "X": -1.62, "Y": -1.34, "H": 0.49}, "Y's_neighbours_Å": "H 1.02, H 1.02, H 1.03, B 1.64", "gap_at_Γ_eV": {"r²SCAN+rVV10": 5.7, "PBE0-D3(BJ)": 7.73}}, "top": {"distances_Å": {"M–X": 2.14, "M–Y": 1.53, "Y–H": 1.16, "X–H": 1.36}, "Bader_charges": {"M": 2.4, "X": -1.5, "Y": -1.52, "H": 0.58}, "gap_at_Γ_eV": {"r²SCAN+rVV10": 5.42, "PBE0-D3(BJ)": 7.39}}, "products": {"distances_Å": {"M–X": 3.13, "M–Y": 1.43, "Y–H": 1.81, "X–H": 0.98}, "Bader_charges": {"M": 2.38, "X": -1.51, "Y": -1.62, "H": 0.67}, "Y's_neighbours_Å": "H 1.01, H 1.01, B 1.43", "gap_at_Γ_eV": {"r²SCAN+rVV10": 5.71, "PBE0-D3(BJ)": 7.59}}, "atoms_about_M_at_the_top_Å": "B(M) 0.00 0.00 0.00; O 0.03 0.36 1.31; O -0.69 0.65 -0.98; N(Y) 0.37 -1.45 -0.31; H(H) 1.41 -1.05 -0.62; O(X) 2.01 0.17 -0.73; H -0.13 -1.84 -1.10; H 0.40 -2.10 0.48; Si -1.43 2.04 -1.37; Si -0.31 1.41 2.49; Si 2.37 0.93 -2.06; O 1.47 0.44 -3.36; O 2.10 2.54 -1.90; O 3.94 0.75 -2.46", "rates": {"25 °C": {"log10_prefactor_per_s": 14.8, "log10_rate_once_there_per_s": -8.0, "log10_rate_at_1_bar_per_s": -8.0, "its_range_over_the_methods": [-8.8, -7.2], "free_energy_of_reaction_eV": 0.09}, "400 °C": {"log10_prefactor_per_s": 13.7, "log10_rate_once_there_per_s": 3.7, "log10_rate_at_1_bar_per_s": 2.4, "its_range_over_the_methods": [0.7, 2.4], "free_energy_of_reaction_eV": 0.69}, "900 °C": {"log10_prefactor_per_s": 13.4, "log10_rate_once_there_per_s": 7.7, "log10_rate_at_1_bar_per_s": 3.5, "its_range_over_the_methods": [2.6, 3.5], "free_energy_of_reaction_eV": 1.44}}}}, {"cell": 2, "atoms_M_and_X": [32, 72], "chosen_for": "being typical", "outcome": "The path has one saddle.", "over_the_free_gas_and_the_bare_film_eV": {"before the top": {"r²SCAN+rVV10": -0.85, "r²SCAN": -0.6, "rev-vdW-DF2": -0.85, "PBE0-D3(BJ)": -0.82}, "top": {"r²SCAN+rVV10": 0.72, "r²SCAN": 0.97, "rev-vdW-DF2": 0.69, "PBE0-D3(BJ)": 0.78}, "products": {"r²SCAN+rVV10": 0.18, "r²SCAN": 0.43, "rev-vdW-DF2": 0.24, "PBE0-D3(BJ)": 0.25}}, "barrier_eV": {"r²SCAN+rVV10": 1.56, "r²SCAN": 1.56, "rev-vdW-DF2": 1.55, "PBE0-D3(BJ)": 1.6}, "r²SCAN+rVV10": {"zero-point_energies_to_add_eV": {"before the top": 0.15, "top": -0.01, "products": 0.11}, "top's_imaginary_wavenumber_with_the_rest_of_the_film_held_per_cm": 971, "bare_film": {"M's_neighbours_Å": "O 1.35, O 1.36, O 1.37", "X's_neighbours_Å": "B 1.36, Si 1.61", "angles_at_X_from_M_degrees": [143], "distances_Å": {"M–X": 1.36}, "Bader_charges": {"M": 2.43, "X": -1.63}, "gap_at_Γ_eV": {"r²SCAN+rVV10": 6.21, "PBE0-D3(BJ)": 8.25}}, "before the top": {"distances_Å": {"M–X": 1.43, "M–Y": 1.65, "Y–H": 1.02, "X–H": 2.56}, "Bader_charges": {"M": 2.43, "X": -1.64, "Y": -1.37, "H": 0.47}, "Y's_neighbours_Å": "H 1.02, H 1.02, H 1.03, B 1.65", "gap_at_Γ_eV": {"r²SCAN+rVV10": 5.87, "PBE0-D3(BJ)": 7.88}}, "top": {"distances_Å": {"M–X": 1.85, "M–Y": 1.52, "Y–H": 1.37, "X–H": 1.15}, "Bader_charges": {"M": 2.4, "X": -1.5, "Y": -1.57, "H": 0.6}, "gap_at_Γ_eV": {"r²SCAN+rVV10": 5.62, "PBE0-D3(BJ)": 7.5}}, "products": {"distances_Å": {"M–X": 2.55, "M–Y": 1.42, "Y–H": 1.93, "X–H": 0.98}, "Bader_charges": {"M": 2.38, "X": -1.48, "Y": -1.65, "H": 0.64}, "Y's_neighbours_Å": "H 1.01, H 1.01, B 1.42", "gap_at_Γ_eV": {"r²SCAN+rVV10": 5.56, "PBE0-D3(BJ)": 7.42}}, "atoms_about_M_at_the_top_Å": "B(M) 0.00 0.00 0.00; O -1.28 0.49 -0.17; O 0.10 -1.11 0.84; N(Y) 1.26 0.85 -0.08; H(H) 1.24 0.16 -1.27; O(X) 0.48 -0.60 -1.68; H 1.98 0.61 0.59; H 1.22 1.86 -0.19; B 0.53 -1.13 2.13; Si -1.89 1.85 -0.75; O 1.09 -0.03 2.73; Si -0.09 -0.71 -3.19; O -1.49 0.11 -3.44; O 1.52 3.58 -1.00; O -0.36 -2.29 -3.47; O 1.01 -0.09 -4.18", "rates": {"25 °C": {"log10_prefactor_per_s": 15.3, "log10_rate_once_there_per_s": -11.1, "log10_rate_at_1_bar_per_s": -11.1, "its_range_over_the_methods": [-11.7, -10.8], "free_energy_of_reaction_eV": 0.74}, "400 °C": {"log10_prefactor_per_s": 14.0, "log10_rate_once_there_per_s": 2.3, "log10_rate_at_1_bar_per_s": -0.6, "its_range_over_the_methods": [-2.5, -0.4], "free_energy_of_reaction_eV": 1.36}, "900 °C": {"log10_prefactor_per_s": 13.6, "log10_rate_once_there_per_s": 6.9, "log10_rate_at_1_bar_per_s": 1.8, "its_range_over_the_methods": [0.8, 2.0], "free_energy_of_reaction_eV": 2.14}}}}, {"cell": 2, "atoms_M_and_X": [38, 61], "chosen_for": "being typical", "outcome": "The path has one saddle. The barrier counts from another minimum of the molecule's, which lies 0.30 eV under the path's start. The molecule rests on another atom than M, and the barrier includes its move from there, where it may split more easily.", "over_the_free_gas_and_the_bare_film_eV": {"before the top": {"r²SCAN+rVV10": -1.03, "r²SCAN": -0.81, "rev-vdW-DF2": -1.0, "PBE0-D3(BJ)": -1.03}, "top": {"r²SCAN+rVV10": 0.79, "r²SCAN": 1.01, "rev-vdW-DF2": 0.79, "PBE0-D3(BJ)": 0.8}, "products": {"r²SCAN+rVV10": 0.27, "r²SCAN": 0.49, "rev-vdW-DF2": 0.32, "PBE0-D3(BJ)": 0.29}}, "barrier_eV": {"r²SCAN+rVV10": 1.82, "r²SCAN": 1.82, "rev-vdW-DF2": 1.79, "PBE0-D3(BJ)": 1.83}, "r²SCAN+rVV10": {"zero-point_energies_to_add_eV": {"before the top": 0.18, "top": 0.0, "products": 0.11}, "top's_imaginary_wavenumber_with_the_rest_of_the_film_held_per_cm": 829, "bare_film": {"M's_neighbours_Å": "O 1.36, O 1.36, O 1.37", "X's_neighbours_Å": "B 1.36, Si 1.61", "angles_at_X_from_M_degrees": [145], "distances_Å": {"M–X": 1.36}, "Bader_charges": {"M": 2.43, "X": -1.63}, "gap_at_Γ_eV": {"r²SCAN+rVV10": 6.21, "PBE0-D3(BJ)": 8.25}}, "before the top": {"distances_Å": {"M–X": 1.37, "M–Y": 3.98, "Y–H": 1.02, "X–H": 3.78}, "Bader_charges": {"M": 2.43, "X": -1.63, "Y": -1.34, "H": 0.47}, "Y's_neighbours_Å": "H 1.02, H 1.02, H 1.02, B 1.66", "other_bonds_changed": {"made": {"B–N(Y)": 1}}, "gap_at_Γ_eV": {"r²SCAN+rVV10": 5.8, "PBE0-D3(BJ)": 7.83}}, "top": {"distances_Å": {"M–X": 1.76, "M–Y": 1.53, "Y–H": 1.44, "X–H": 1.1}, "Bader_charges": {"M": 2.4, "X": -1.51, "Y": -1.58, "H": 0.63}, "gap_at_Γ_eV": {"r²SCAN+rVV10": 5.42, "PBE0-D3(BJ)": 7.3}}, "products": {"distances_Å": {"M–X": 2.92, "M–Y": 1.42, "Y–H": 1.7, "X–H": 0.99}, "Bader_charges": {"M": 2.37, "X": -1.5, "Y": -1.61, "H": 0.66}, "Y's_neighbours_Å": "H 1.01, H 1.01, B 1.42", "gap_at_Γ_eV": {"r²SCAN+rVV10": 5.62, "PBE0-D3(BJ)": 7.51}}, "atoms_about_M_at_the_top_Å": "B(M) 0.00 0.00 0.00; O -0.87 0.52 -0.96; O 0.29 -1.37 -0.07; N(Y) 1.06 0.98 0.51; O(X) -0.80 0.22 1.56; H(H) 0.13 0.82 1.60; H 1.02 1.91 0.09; H 2.02 0.68 0.57; Si -0.74 1.61 -2.12; Si 0.75 -2.50 -1.12; Si -2.05 0.02 2.56; O 3.24 -0.91 0.34; O -2.76 -1.38 2.22; O -3.14 1.22 2.41; O -1.48 0.11 4.09", "rates": {"25 °C": {"log10_prefactor_per_s": 15.7, "log10_rate_once_there_per_s": -15.2, "log10_rate_at_1_bar_per_s": -15.2, "its_range_over_the_methods": [-15.3, -14.6], "free_energy_of_reaction_eV": 0.84}, "400 °C": {"log10_prefactor_per_s": 14.2, "log10_rate_once_there_per_s": 0.6, "log10_rate_at_1_bar_per_s": -1.2, "its_range_over_the_methods": [-2.9, -1.2], "free_energy_of_reaction_eV": 1.46}, "900 °C": {"log10_prefactor_per_s": 13.8, "log10_rate_once_there_per_s": 6.0, "log10_rate_at_1_bar_per_s": 1.5, "its_range_over_the_methods": [0.5, 1.5], "free_energy_of_reaction_eV": 2.25}}}}, {"cell": 3, "atoms_M_and_X": [31, 82], "chosen_for": "low products", "outcome": "The path has one saddle. The products' lowest form is 0.17 eV under the path's own end.", "over_the_free_gas_and_the_bare_film_eV": {"before the top": {"r²SCAN+rVV10": -1.03, "r²SCAN": -0.83, "rev-vdW-DF2": -1.02, "PBE0-D3(BJ)": -1.05}, "top": {"r²SCAN+rVV10": 0.36, "r²SCAN": 0.55, "rev-vdW-DF2": 0.3, "PBE0-D3(BJ)": 0.37}, "products": {"r²SCAN+rVV10": -0.67, "r²SCAN": -0.47, "rev-vdW-DF2": -0.65, "PBE0-D3(BJ)": -0.66}}, "barrier_eV": {"r²SCAN+rVV10": 1.39, "r²SCAN": 1.38, "rev-vdW-DF2": 1.32, "PBE0-D3(BJ)": 1.42}, "r²SCAN+rVV10": {"zero-point_energies_to_add_eV": {"before the top": 0.15, "top": 0.03, "products": 0.11}, "top's_imaginary_wavenumber_with_the_rest_of_the_film_held_per_cm": 623, "bare_film": {"M's_neighbours_Å": "O 1.36, O 1.36, O 1.37", "X's_neighbours_Å": "B 1.37, B 1.38", "angles_at_X_from_M_degrees": [130], "distances_Å": {"M–X": 1.37}, "Bader_charges": {"M": 2.44, "X": -1.63}, "gap_at_Γ_eV": {"r²SCAN+rVV10": 6.21, "PBE0-D3(BJ)": 8.28}}, "before the top": {"distances_Å": {"M–X": 1.44, "M–Y": 1.66, "Y–H": 1.02, "X–H": 2.76}, "Bader_charges": {"M": 2.44, "X": -1.63, "Y": -1.33, "H": 0.46}, "Y's_neighbours_Å": "H 1.02, H 1.02, H 1.03, B 1.66", "gap_at_Γ_eV": {"r²SCAN+rVV10": 5.49, "PBE0-D3(BJ)": 7.52}}, "top": {"distances_Å": {"M–X": 2.17, "M–Y": 1.54, "Y–H": 1.15, "X–H": 1.38}, "Bader_charges": {"M": 2.39, "X": -1.53, "Y": -1.5, "H": 0.59}, "gap_at_Γ_eV": {"r²SCAN+rVV10": 4.8, "PBE0-D3(BJ)": 6.81}}, "products": {"distances_Å": {"M–X": 4.04, "M–Y": 1.41, "Y–H": 3.23, "X–H": 0.97}, "Bader_charges": {"M": 2.38, "X": -1.46, "Y": -1.64, "H": 0.65}, "Y's_neighbours_Å": "H 1.01, H 1.01, B 1.41", "gap_at_Γ_eV": {"r²SCAN+rVV10": 5.18, "PBE0-D3(BJ)": 7.05}}, "atoms_about_M_at_the_top_Å": "B(M) 0.00 0.00 0.00; O -1.30 0.14 0.31; O 0.98 0.54 0.76; N(Y) 0.30 -1.14 -0.99; H(H) 0.19 -0.36 -1.82; H -0.41 -1.87 -1.01; O(X) 0.14 1.02 -1.91; H 1.23 -1.55 -0.98; Si 2.54 0.40 1.06; Si -2.32 0.92 1.28; B -0.46 2.10 -2.39; O -1.82 2.20 -2.68; O 0.25 3.28 -2.62", "rates": {"25 °C": {"log10_prefactor_per_s": 14.7, "log10_rate_once_there_per_s": -8.7, "log10_rate_at_1_bar_per_s": -8.7, "its_range_over_the_methods": [-9.3, -7.7], "free_energy_of_reaction_eV": -0.12}, "400 °C": {"log10_prefactor_per_s": 13.8, "log10_rate_once_there_per_s": 3.4, "log10_rate_at_1_bar_per_s": 1.9, "its_range_over_the_methods": [0.5, 2.4], "free_energy_of_reaction_eV": 0.45}, "900 °C": {"log10_prefactor_per_s": 13.5, "log10_rate_once_there_per_s": 7.5, "log10_rate_at_1_bar_per_s": 3.4, "its_range_over_the_methods": [2.5, 3.6], "free_energy_of_reaction_eV": 1.15}}}}], "run_times": ["r²SCAN+rVV10 relaxation of the film alone, in VASP, 3 runs (110 atoms): 258 to 313 s each on 16 vCPUs (AMD EPYC).", "a search for the reaction's paths with the learned potential PET-MAD and D3(BJ), 3 runs (114 atoms): 2,698 to 3,356 s each on 8 vCPUs (AMD EPYC).", "r²SCAN+rVV10 search for the saddle and its two sides, in VASP, with the learned potential PET-MAD choosing the steps, 6 runs (114 atoms): 1,779 to 3,325 s each on 16 vCPUs (AMD EPYC, Intel Xeon).", "r²SCAN+rVV10 relaxation of the products, in VASP, with the learned potential PET-MAD choosing the steps, 6 runs (114 atoms): 218 to 425 s each on 16 vCPUs (AMD EPYC, Intel Xeon).", "single points in r²SCAN+rVV10, then rev-vdW-DF2, then r²SCAN, then PBE0-D3(BJ), in VASP, 22 runs (4 to 114 atoms): 165 to 1,789 s each on 16 vCPUs (AMD EPYC, Intel Xeon).", "r²SCAN+rVV10 vibrations of the reacting atoms, by finite differences, in VASP, 24 runs (110 to 114 atoms): 507 to 3,482 s each on 16 vCPUs (AMD EPYC, Intel Xeon).", "r²SCAN+rVV10 single points with no spin, opposed spins and as a triplet, in VASP, 12 runs (114 atoms): 561 to 2,729 s each on 16 vCPUs (AMD EPYC, Intel Xeon).", "r²SCAN+rVV10 relaxation of the film once the gas is taken out, in VASP, with the learned potential PET-MAD choosing the steps, 6 runs (110 atoms): 264 to 488 s each on 16 vCPUs (AMD EPYC, Intel Xeon).", "r²SCAN+rVV10 relaxation and vibrations of the free gas, in VASP (4 atoms): 650 s on 16 vCPUs (Intel Xeon)."]}